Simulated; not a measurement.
{"formula": "Y3BiO3", "space_group": "C2/m", "property": "point defect", "of": {"defect": "interstitial O"}, "method": {"name": "r²SCAN supercell at one k-point, searched from several starting structures in PBEsol, corrected for its size, and set against HSE06's band edges", "program": "VASP 6.6.1, with our DFT code for the band edges and the permittivity, and pydefect 0.10.1 for the correction"}, "notes": ["Charges from 0 to −2 were calculated, in a supercell of 70 atoms whose images lie 11.7 Å apart. There, at one mean-value k-point, away from Γ, VASP relaxed eight defect structures with PBEsol, and then, with r²SCAN, the best at each charge that the defect held. A relaxation stops, often at its first step in the second functional, once it is predicted to gain under 4 meV more in the first or 8 meV in the second, and that gain is counted. One that runs out of steps may have up to 50 meV left. The size correction (after Kumagai and Oba) uses a static permittivity of 21 to 29 by axis.", "Only its likeliest places were calculated, so a lower one may have been missed. Only the nearest neighbours are listed, so longer bonds may be left out."], "caution": "Some of these results are doubtful; see the notes after them.", "values": {"stable_charges": null, "transition_levels": null, "formation_energy_with_fermi_level_at_valence_band_top_eV": null, "formation_energy_with_fermi_level_in_mid_gap_eV": null}, "structure": {"cell": {"a": 13.114, "b": 3.897, "c": 11.737, "beta": 118.43}, "sites": [["Y", "4i", 0.1221, 0, 0.4403], ["Y", "4i", 0.1291, 0, 0.9038], ["Y", "4i", 0.3459, 0, 0.795], ["Bi", "4i", 0.3815, 0, 0.3197], ["O", "4i", 0.0623, 0, 0.1911], ["O", "4i", 0.3108, 0, 0.5922], ["O", "4i", 0.3374, 0, 0.9857]], "relaxed_in": "r²SCAN", "starting_structure": "a guess, made by putting other elements into another crystal's structure, and relaxing or resizing it with learned potentials"}, "ground_state": {"method": "r²SCAN", "program": "our DFT code", "energy_above_hull_meV_per_atom": 36, "magnetic_order": "none"}, "notes_on_the_results": {"notes": ["The band edges are HSE06's, by our DFT code, 0.7 eV apart. Aligned by the mean electrostatic potential, HSE06's valence-band top lies 0.10 eV below r²SCAN's, and its conduction-band bottom 0.16 eV above r²SCAN's, whose gap is 0.45 eV with the supercell's settings. These values leave out spin–orbit coupling, which hardly changes the ground state's gap. Unless it is said below, a deep level stays put while those edges move, so its depth changes by that edge's shift.", "The defect's levels aren't settled, since at a charge of 0 the whole cell rearranged. Started from the same rearrangement, the perfect supercell gains nothing that matters in PBEsol, so the rearrangement is the defect's own, and reaches too far for this cell.", "The study goes on without counting those runs of the defect, so none of the numbers below is settled. That leaves no calculated state at a charge of 0, though one there may be stable. It may lie far lower, so any formation energy below may be far too high, and any charge beyond those that were calculated is a guess. As the Fermi level rises through the gap, the defect's charge goes from 0 to −1, then −2. (0/−1) isn't settled: at a charge of 0, a state that holds its hole may be missing. (−1/−2) isn't settled: at a charge of −1, not every starting structure settled in the search for a distortion that traps its hole. It isn't known whether the defect can turn positive.", "At a charge of −2, it has 4 Y at 2.32 Å and 4 O at 2.59 to 2.62 Å.", "Formation energy, not settled: −0.56 eV with the Fermi level in mid-gap (0.12 eV or less at the valence-band top and −1.27 eV at the conduction-band bottom), under the conditions of growth that favour the defect most, with a chemical potential, counted from the element at 0 K, of −5.57 eV for O, in equilibrium with solid YBi from the Materials Project, solid Y₂O₃ from the Materials Project and solid Y₂BiO₂ from the Materials Project. Under the conditions that favour it least, it costs 0.83 eV more. Where the energy is below zero, the defect would form until it had moved the Fermi level. These energies put the crystal 36 meV per atom above its competing phases of other formulas, so it is taken as level with them, which narrows the chemical potentials' range or fixes them.", "At a charge of 0 at least one starting structure didn't settle, or rearranged the whole cell, and is left out.", "These further numbers aren't settled. With a calculated band mass of 0.3 free-electron masses, a hydrogen-like model would bind the hole at a charge of −1 by roughly 0.025 eV.", "The remaining notes are on the crystal's structure and ground state.", "In r²SCAN, a gap as narrow as this crystal's is often half the real one, or less."], "on_the_method": {"known_error": "This sort of defect wasn't checked systematically, but donors' levels deeper than 0.1 eV were 0.4 eV from measured ones on average, and anion vacancies' 0.6 eV; formation energies were 0.5 eV off for Schottky and Frenkel pairs, nearly all in halides, and a like calculation of neutral oxygen vacancies was 0.8 eV off."}}, "run_times": {"this_property": ["Our DFT code, r²SCAN single point (14 atoms, 36 k-points): 9 s on 4 vCPUs (AMD EPYC).", "Our DFT code, HSE06 single point with band energies, 2 runs (14 atoms, 81 k-points): 3.1 min (bands at 3 k-points) and 4.1 min (bands at 1 k-point) on 16 vCPUs (AMD EPYC).", "Our DFT code, r²SCAN single point with band energies (14 atoms, 100 k-points, bands at 4 k-points): 19 s on 4 vCPUs (AMD EPYC).", "Our DFT code, r²SCAN DFPT Γ-point phonons, permittivity and Born charges with their ground state (14 atoms, 108 k-points, 192-point k-mesh for the density and further k-points of its own for the field's response): 4.4 min on 16 vCPUs (AMD EPYC).", "pydefect, finite-size charge corrections, 4 runs: 2 s each on 4 vCPUs, summing to 8 s.", "Its runs, timed or not, include those on the perfect crystal, and any on an element, but not those behind its hull of competing phases."]}}